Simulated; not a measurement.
{"formula": "CuFeAu2O6", "space_group": "C2/c", "property": "altermagnetism and spin splitting", "method": {"name": "r²SCAN+U (U = 3 eV on Cu and 2.5 eV on Fe)", "program": "dft", "known_error": "Its classing of a given order agreed with a second analysis for all 137 antiferromagnets in our tests, so it is as sure as the calculated order and structure."}, "notes": ["In the calculated order, spins are opposed in all of the Cu–Cu pairs at 3.03 Å and in all of the Fe–Fe pairs at 3.08 Å. The real crystal's pattern can be another.", "The values leave out spin–orbit coupling.", "The remaining notes are on the crystal's structure and ground state.", "In our tests on ten oxides and oxychlorides of divalent Cu, the gap in r²SCAN with a U missed measured ones by 0.4 eV on average, and was from 1.0 too narrow to 0.4 too wide.", "r²SCAN+U can choose the wrong magnetic order, or give one to a crystal that really has none.", "Where Cu is beyond divalent, the gap and the moments can be false: r²SCAN with a U gave both to LaCuO₃, whose films are paramagnetic metals (Wang et al., arXiv:2504.07369, 2025)."], "structure": {"cell": {"a": 9.848, "b": 9.451, "c": 4.987, "beta": 90.28}, "sites": [["Cu", "4e", 0, 0.0908, 0.25], ["Fe", "4e", 0, 0.5957, 0.25], ["Au", "8f", 0.2489, 0.1517, 0.7662], ["O", "8f", 0.1106, 0.052, 0.5588], ["O", "8f", 0.1079, 0.2494, 1.0002], ["O", "8f", 0.1096, 0.4436, 0.4427]], "relaxed_in": "r²SCAN+U (U = 3 eV on Cu and 2.5 eV on Fe)", "starting_structure": "a calculated one from the Alexandria database"}, "values": {"is_altermagnet": false, "largest_spin_moment_within_a_sphere_μB": 3.85}, "ground_state": {"method": "r²SCAN+U", "program": "dft", "energy_above_hull_meV_per_atom": 129, "magnetic_order": "antiferromagnetic"}, "notes_on_the_results": {"notes": ["It isn't an altermagnet, since an inversion takes one spin's atoms to the other's, which makes the two spins' bands the same at every k-point. None of the orders that were searched is one.", "The remaining notes are on the crystal's structure and ground state.", "Against the structure on which the magnetic orders were first compared, the lowest one's relaxation shifts atoms by up to 0.08 Å."]}}